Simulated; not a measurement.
{"material": "amorphous Hf₅₅Si₃₅Al₁₀ oxynitride with 38% N", "family": "amorphous high-κ oxides", "design": {"base": "Hf", "second": "Al", "second_percent": 10, "third": "Si", "third_percent": 35, "fourth": null, "fourth_percent": 0, "nitrogen": 38}, "nominal_atomic_percent": {"Al": 3.79, "Hf": 20.84, "N": 23.6, "O": 38.5, "Si": 13.26}, "method": "One cell of this glass, which learned potentials quenched from the melt and DFT then relaxed. One cell's values scatter about the glass's. Springs kept the hot anions from pairing. So fast a quench leaves more disorder than a real glass has, and the composition may really crystallise or unmix. VASP then calculated the cells in r²SCAN+rVV10 at one k-point, without spin. A cell counts as relaxed if no force is over 0.15 eV/Å. A learned potential proposes how the ions follow a strain or a field, and directions in which it slides are pinned. That can leave one cell's modulus a fifth too high. The moduli are Voigt's averages, an upper bound. Neighbours are counted within 1.32 times the cation's usual distance to its three nearest anions, and their means are over the cations. The mean bond length averages each kind of bond's median. The formation energy is from the elements' crystals and molecules, whose runs had their own cutoff and k-meshes, with no correction. The electrons' responses are plain r²SCAN's. The spectrum is of independent electrons on a finer mesh, with the empty bands raised by HSE06's shift. Tauc's line is fitted where α is 30,000 to 200,000 per cm, and no gap is given where it ends well below the cells' lowest transitions. The index is at 633 nm, from ε∞ in a finite field, with that spectrum's dispersion.", "check_against_measurements": {"summary": "Against measurements on dense films and bulk glasses of oxides and oxynitrides, this method's mean error, and its root-mean-square error in a change, were: density 1% low and 5% (45 cases); Young's modulus 18% low and 21% (29 cases); index 1% high and 3% (34 cases); dielectric constant κ 3% low and 37% (76 cases); Tauc gap 13% low and 23% (31 cases, and 1 with no value). Over amorphous materials of all sorts, they were 1% high and 2% for 50 bond lengths, and 1% high and 13% for 53 coordination numbers. No formation energy or thermal conductivity was compared.", "properties": {"density": {"bar": "met", "least_change_taken_as_resolved": "12%"}, "Young's modulus": {"bar": "missed, with an error in a change of 21% (23% among films), against a bar of 11% and 64% for predicting no change", "least_change_taken_as_resolved": "26%"}, "refractive index": {"bar": "missed, with an error in a change of 4.1% among films, against a bar of 3.5% and 19% for predicting no change", "least_change_taken_as_resolved": "7%"}, "dielectric constant κ": {"bar": "missed, with an error in a change of 37% (45% among films), against a bar of 15% and 90% for predicting no change", "least_change_taken_as_resolved": "57%"}, "Tauc gap": {"bar": "missed, with an error in a change of 23%, against a bar of 9% and 39% for predicting no change", "least_change_taken_as_resolved": "26%"}, "mean bond length": {"bar": "missed, with an error in a change of 2.7% among films, against a bar of 2% and 22% for predicting no change", "least_change_taken_as_resolved": "4%"}, "mean coordination number": {"bar": "missed, with an error in a change of 13% (15% among films), against a bar of 10% and 69% for predicting no change", "least_change_taken_as_resolved": "17%"}}}, "atoms_in_the_cell": {"Al": 4, "Hf": 21, "N": 24, "O": 38, "Si": 13}, "density_g_per_cm3": 6.76, "youngs_modulus_gpa": 109.14, "mean_coordination": 4.947, "mean_bond_length_angstrom": 1.968, "formation_energy_ev_per_atom": -2.59, "bulk_modulus_gpa": 117.522, "shear_modulus_gpa": 40.566, "failures": [], "structure_from_the_learned_potential": {"cubic_cell_side_angstrom": 10.843, "positions_angstrom": {"Al": [[4.447, 3.831, 7.713], [3.523, 4.139, 2.219], [7.991, 3.255, 5.772], [8.449, 3.356, 8.686]], "Hf": [[2.698, 3.186, 5.136], [4.414, 6.558, 6.507], [6.578, 10.274, 1.744], [5.623, 8.935, 9.263], [6.111, 1.068, 9.59], [7.299, 5.864, 8.595], [0.506, 10.738, 5.318], [0.437, 2.286, 7.546], [3.323, 9.393, 3.964], [1.671, 1.423, 2.051], [9.715, 2.749, 0.4], [0.984, 10.837, 9.916], [6.519, 0.276, 4.678], [8.404, 0.347, 7.425], [9.274, 9.23, 3.374], [3.599, 9.576, 0.644], [6.018, 7.704, 3.48], [9.056, 8.634, 9.34], [2.07, 8.033, 8.897], [3.427, 0.278, 6.908], [3.04, 2.593, 10.228]], "N": [[3.871, 8.272, 9.916], [9.285, 2.726, 2.453], [5.552, 5.312, 7.851], [1.404, 9.035, 10.691], [9.729, 3.486, 5.205], [8.554, 4.412, 7.235], [0.78, 4.308, 7.087], [10.168, 6.32, 5.89], [4.884, 9.319, 2.453], [10.692, 5.089, 3.316], [2.797, 0.703, 0.406], [7.222, 9.443, 3.648], [2.665, 6.625, 7.441], [5.507, 10.425, 10.838], [7.031, 7.556, 9.892], [9.397, 7.016, 10.676], [6.741, 1.19, 2.862], [4.005, 4.682, 5.734], [10.273, 0.683, 6.876], [0.926, 6.691, 1.252], [1.023, 6.158, 9.422], [8.376, 7.732, 7.462], [6.824, 6.648, 1.729], [4.064, 3.069, 3.654]], "O": [[9.964, 2.599, 9.132], [1.717, 1.776, 8.965], [7.361, 9.853, 6.225], [4.716, 4.722, 1.089], [9.939, 10.447, 9.428], [4.856, 2.625, 9.409], [6.959, 3.849, 2.027], [10.019, 0.151, 3.927], [4.26, 7.722, 4.673], [5.453, 5.454, 3.457], [0.876, 7.234, 3.839], [0.211, 1.295, 0.672], [2.297, 9.711, 5.745], [10.764, 8.254, 8.02], [7.519, 1.91, 8.383], [6.754, 7.229, 5.325], [7.761, 1.851, 0.471], [1.028, 2.754, 3.619], [2.172, 10.137, 8.328], [8.071, 8.969, 1.111], [10.645, 9.209, 1.964], [2.42, 3.222, 1.186], [7.655, 1.491, 5.861], [5.628, 8.206, 7.325], [9.032, 7.262, 3.584], [10.541, 4.488, 0.31], [2.412, 8.708, 2.196], [5.004, 0.059, 8.193], [4.594, 10.726, 5.186], [1.776, 1.496, 6.062], [2.008, 0.155, 3.522], [2.6, 5.32, 3.062], [10.135, 8.939, 5.493], [3.947, 2.325, 6.774], [6.527, 3.681, 5.013], [7.471, 10.136, 8.954], [2.906, 4.166, 8.702], [7.797, 4.417, 9.872]], "Si": [[5.112, 4.178, 4.498], [9.947, 7.8, 6.686], [7.628, 2.383, 2.1], [0.005, 6.051, 10.78], [1.017, 8.383, 1.353], [7.063, 8.264, 6.511], [1.782, 5.325, 8.166], [1.2, 5.994, 2.756], [10.061, 4.706, 6.399], [6.059, 5.159, 1.885], [10.273, 6.481, 4.21], [7.83, 7.379, 0.572], [10.323, 3.456, 3.609]]}}, "structure_relaxed_by_dft": {"cubic_cell_side_angstrom": 10.826, "positions_angstrom": {"Al": [[4.45, 3.838, 7.716], [3.491, 4.113, 2.241], [7.999, 3.232, 5.755], [8.488, 3.304, 8.606]], "Hf": [[2.68, 3.194, 5.16], [4.428, 6.562, 6.498], [6.555, 10.29, 1.765], [5.6, 8.903, 9.27], [6.121, 1.053, 9.6], [7.346, 5.818, 8.647], [0.531, 10.725, 5.281], [0.503, 2.289, 7.507], [3.297, 9.377, 3.948], [1.534, 1.418, 2.029], [9.596, 2.827, 0.324], [0.938, 0.036, 9.873], [6.519, 0.283, 4.738], [8.468, 0.303, 7.472], [9.245, 9.226, 3.383], [3.576, 9.585, 0.65], [5.998, 7.691, 3.482], [9.045, 8.627, 9.365], [2.055, 8.053, 8.859], [3.436, 0.277, 6.904], [3.038, 2.601, 10.234]], "N": [[3.829, 8.276, 9.913], [9.285, 2.732, 2.41], [5.604, 5.297, 7.895], [1.293, 9.028, 10.617], [9.716, 3.492, 5.165], [8.582, 4.414, 7.211], [0.86, 4.305, 6.968], [10.166, 6.323, 5.87], [4.861, 9.304, 2.45], [10.684, 5.107, 3.293], [2.72, 0.705, 0.409], [7.186, 9.444, 3.649], [2.676, 6.626, 7.422], [5.478, 10.391, 0.007], [7.025, 7.529, 9.893], [9.369, 6.961, 10.665], [6.729, 1.194, 2.929], [4.039, 4.668, 5.784], [10.299, 0.729, 6.809], [0.95, 6.69, 1.219], [0.973, 6.136, 9.351], [8.355, 7.677, 7.481], [6.797, 6.621, 1.735], [4.052, 3.081, 3.681]], "O": [[10.016, 2.594, 9.07], [1.777, 1.765, 8.926], [7.382, 9.818, 6.247], [4.693, 4.683, 1.104], [9.857, 10.492, 9.275], [4.861, 2.609, 9.446], [6.949, 3.832, 2.037], [10.047, 0.168, 3.855], [4.247, 7.706, 4.671], [5.445, 5.443, 3.473], [0.866, 7.262, 3.811], [0.124, 1.336, 0.571], [2.291, 9.672, 5.736], [10.723, 8.27, 8.005], [7.547, 1.862, 8.401], [6.734, 7.216, 5.329], [7.677, 1.786, 0.502], [1.031, 2.767, 3.616], [2.157, 10.122, 8.309], [8.037, 8.957, 1.111], [10.582, 9.187, 1.93], [2.39, 3.186, 1.221], [7.686, 1.473, 5.901], [5.608, 8.196, 7.327], [8.994, 7.258, 3.578], [10.596, 4.468, 0.336], [2.374, 8.723, 2.171], [5.002, 0.052, 8.186], [4.585, 10.709, 5.188], [1.805, 1.481, 6.019], [2.012, 0.172, 3.501], [2.599, 5.332, 3.066], [10.082, 8.944, 5.486], [3.932, 2.329, 6.802], [6.527, 3.664, 5.022], [7.441, 10.074, 8.967], [2.907, 4.175, 8.703], [7.939, 4.308, 9.898]], "Si": [[5.109, 4.167, 4.521], [9.912, 7.788, 6.677], [7.613, 2.36, 2.13], [0.019, 6.034, 10.75], [0.986, 8.384, 1.32], [7.054, 8.236, 6.528], [1.789, 5.321, 8.124], [1.207, 6.011, 2.733], [10.083, 4.697, 6.35], [6.037, 5.134, 1.899], [10.252, 6.488, 4.189], [7.815, 7.351, 0.593], [10.309, 3.471, 3.573]]}}, "run_times": ["melt and quench on the learned potential PET-MAD-S 1.6 (with VASP's single points, to correct its pressure), 6 runs (98 to 103 atoms): 3,064 to 5,753 s each on 4 vCPUs (AMD EPYC, Intel Xeon).", "r²SCAN+rVV10 relaxation in VASP, 6 runs (98 to 103 atoms): 313 to 965 s each on 16 vCPUs (AMD EPYC).", "r²SCAN response to a field in VASP, 4 runs (98 to 103 atoms): 638 to 1,876 s each on 16 vCPUs (AMD EPYC, Intel Xeon).", "r²SCAN+rVV10 force constants in VASP, 4 runs (98 to 103 atoms): 521 to 829 s each on 16 vCPUs (AMD EPYC, Intel Xeon).", "r²SCAN+rVV10 elastic constants in VASP, 6 runs (98 to 103 atoms): 832 to 1,169 s each on 16 vCPUs (AMD EPYC, Intel Xeon).", "HSE06 levels in VASP, 4 runs (98 to 103 atoms): 150 to 183 s each on 16 vCPUs (AMD EPYC, Intel Xeon).", "r²SCAN optical spectrum in VASP, 4 runs (98 to 103 atoms): 505 to 905 s each on 16 vCPUs (AMD EPYC, Intel Xeon)."]}